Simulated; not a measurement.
{"material": "amorphous B₄₀Si₂₄Al₂₃Ti₁₃ oxide", "family": "silicate glasses and oxynitrides", "design": {"base": "B", "second": "Al", "second_percent": 23, "third": "Si", "third_percent": 24, "fourth": "Ti", "fourth_percent": 13, "nitrogen": 0}, "nominal_atomic_percent": {"Al": 8.57, "B": 14.9, "O": 62.76, "Si": 8.94, "Ti": 4.84}, "method": "One cell of this glass, which learned potentials quenched from the melt and DFT then relaxed. One cell's values scatter about the glass's. Springs kept the hot anions from pairing. So fast a quench leaves more disorder than a real glass has, and the composition may really crystallise or unmix. VASP then calculated the cells in r²SCAN+rVV10 at one k-point, without spin. A cell counts as relaxed if no force is over 0.15 eV/Å. A learned potential proposes how the ions follow a strain or a field, and directions in which it slides are pinned. That can leave one cell's modulus a fifth too high. The moduli are Voigt's averages, an upper bound. Neighbours are counted within 1.32 times the cation's usual distance to its three nearest anions, and their means are over the cations. The mean bond length averages each kind of bond's median. The formation energy is from the elements' crystals and molecules, whose runs had their own cutoff and k-meshes, with no correction. The electrons' responses are plain r²SCAN's. The spectrum is of independent electrons on a finer mesh, with the empty bands raised by HSE06's shift. Tauc's line is fitted where α is 30,000 to 100,000 per cm, and no gap is given where it ends well below the cells' lowest transitions. The index is at 633 nm, from ε∞ in a finite field, with that spectrum's dispersion.", "check_against_measurements": {"summary": "Against measurements on dense films and bulk glasses of oxides and oxynitrides, this method's mean error, and its root-mean-square error in a change, were: density 1% low and 5% (45 cases); Young's modulus 18% low and 21% (29 cases); index 1% high and 3% (34 cases); dielectric constant κ 3% low and 37% (76 cases); Tauc gap 13% low and 23% (31 cases, and 1 with no value). Over amorphous materials of all sorts, they were 1% high and 2% for 50 bond lengths, and 1% high and 13% for 53 coordination numbers. No formation energy or thermal conductivity was compared.", "properties": {"density": {"bar": "met", "least_change_taken_as_resolved": "12%"}, "Young's modulus": {"bar": "missed, with an error in a change of 21% (23% among films), against a bar of 11% and 64% for predicting no change", "least_change_taken_as_resolved": "26%"}, "refractive index": {"bar": "missed, with an error in a change of 4.1% among films, against a bar of 3.5% and 19% for predicting no change", "least_change_taken_as_resolved": "7%"}, "dielectric constant κ": {"bar": "missed, with an error in a change of 37% (45% among films), against a bar of 15% and 90% for predicting no change", "least_change_taken_as_resolved": "57%"}, "Tauc gap": {"bar": "missed, with an error in a change of 23%, against a bar of 9% and 39% for predicting no change", "least_change_taken_as_resolved": "26%"}, "mean bond length": {"bar": "missed, with an error in a change of 2.7% among films, against a bar of 2% and 22% for predicting no change", "least_change_taken_as_resolved": "4%"}, "mean coordination number": {"bar": "missed, with an error in a change of 13% (15% among films), against a bar of 10% and 69% for predicting no change", "least_change_taken_as_resolved": "17%"}}}, "atoms_in_the_cell": {"Al": 9, "B": 15, "O": 64, "Si": 9, "Ti": 5}, "density_g_per_cm3": 2.457, "youngs_modulus_gpa": 60.25, "mean_coordination": 3.921, "mean_bond_length_angstrom": 1.637, "formation_energy_ev_per_atom": -2.879, "bulk_modulus_gpa": 34.207, "shear_modulus_gpa": 24.97, "failures": [], "structure_from_the_learned_potential": {"cubic_cell_side_angstrom": 10.883, "positions_angstrom": {"Al": [[7.128, 5.003, 10.674], [1.462, 8.045, 7.794], [2.955, 5.581, 9.048], [2.779, 2.919, 7.048], [1.551, 9.253, 3.819], [0.814, 5.013, 6.997], [5.38, 3.997, 2.066], [0.621, 6.779, 10.704], [1.957, 6.504, 3.496]], "B": [[0.933, 9.547, 9.948], [6.029, 7.074, 1.431], [9.676, 5.211, 9.188], [8.756, 1.264, 2.819], [0.365, 9.153, 1.288], [8.024, 10.063, 6.325], [4.224, 1.308, 8.623], [7.814, 7.492, 6.115], [6.161, 3.649, 4.843], [10.076, 9.911, 3.444], [4.411, 7.707, 10.408], [10.184, 7.54, 3.491], [10.488, 9.619, 6.028], [3.408, 5.606, 5.806], [1.656, 0.64, 8.472]], "O": [[7.197, 2.548, 4.9], [4.955, 9.725, 2.659], [0.628, 7.627, 3.943], [1.626, 5.322, 2.298], [2.415, 3.052, 0.99], [4.606, 10.846, 8.53], [2.838, 1.683, 3.207], [2.605, 4.559, 6.14], [5.792, 7.106, 2.763], [0.021, 9.962, 4.727], [0.308, 8.746, 6.755], [4.952, 8.325, 5.329], [4.108, 5.002, 1.417], [6.767, 6.669, 6.412], [9.222, 0.063, 3.169], [0.267, 5.465, 5.425], [6.967, 6.418, 0.757], [1.954, 5.481, 10.64], [4.951, 2.143, 9.573], [9.36, 10.254, 6.48], [7.798, 1.921, 10.221], [3.492, 4.063, 8.421], [4.122, 6.63, 9.745], [10.142, 5.081, 7.961], [4.831, 0.99, 4.906], [3.929, 8.976, 10.047], [2.754, 10.273, 4.502], [9.044, 6.995, 5.865], [2.687, 1.531, 8.548], [9.807, 2.202, 5.94], [0.967, 3.27, 7.376], [5.867, 4.229, 3.696], [0.481, 7.813, 1.223], [8.536, 4.374, 9.624], [5.407, 8.367, 7.928], [6.03, 4.841, 9.335], [5.132, 7.912, 0.68], [7.524, 8.823, 6.079], [8.727, 4.46, 5.077], [5.939, 0.017, 0.352], [2.455, 1.773, 5.758], [7.68, 1.358, 1.994], [9.442, 8.645, 3.303], [0.997, 8.207, 9.559], [1.678, 10.419, 9.258], [9.697, 2.301, 8.542], [6.708, 3.755, 0.929], [7.15, 0.22, 6.443], [5.513, 3.658, 6.016], [3.23, 0.399, 0.926], [10.064, 6.038, 10.176], [4.517, 1.978, 7.328], [4.242, 6.186, 6.771], [4.869, 2.305, 1.715], [0.6, 0.767, 7.619], [1.687, 6.282, 7.979], [0.268, 9.941, 0.171], [7.122, 2.781, 7.829], [3.286, 6.224, 4.599], [2.774, 8.09, 2.977], [9.277, 2.42, 3.377], [9.628, 6.297, 3.448], [0.457, 9.865, 2.486], [2.944, 8.859, 7.535]], "Si": [[2.547, 4.678, 1.159], [10.685, 2.139, 7.293], [5.323, 7.408, 6.609], [4.185, 9.326, 8.404], [8.252, 2.798, 8.967], [8.83, 2.882, 4.848], [9.648, 5.764, 4.986], [3.181, 0.942, 4.624], [3.288, 1.84, 1.678]], "Ti": [[6.586, 1.767, 0.651], [4.579, 10.016, 0.907], [5.971, 1.578, 6.145], [4.554, 8.222, 3.591], [5.358, 3.553, 8.369]]}}, "structure_relaxed_by_dft": {"cubic_cell_side_angstrom": 10.91, "positions_angstrom": {"Al": [[7.148, 5.008, 10.708], [1.445, 8.053, 7.813], [2.962, 5.597, 9.07], [2.774, 2.921, 7.068], [1.581, 9.281, 3.838], [0.814, 5.015, 7.025], [5.4, 3.996, 2.058], [0.627, 6.79, 10.729], [2.0, 6.537, 3.487]], "B": [[0.931, 9.57, 9.972], [6.03, 7.092, 1.438], [9.703, 5.211, 9.221], [8.782, 1.264, 2.82], [0.394, 9.17, 1.291], [8.038, 10.094, 6.37], [4.221, 1.313, 8.636], [7.824, 7.509, 6.157], [6.163, 3.665, 4.854], [10.137, 9.946, 3.446], [4.412, 7.731, 10.438], [10.239, 7.561, 3.5], [10.522, 9.653, 6.037], [3.401, 5.612, 5.835], [1.649, 0.638, 8.474]], "O": [[7.211, 2.56, 4.942], [4.983, 9.78, 2.644], [0.665, 7.644, 3.95], [1.651, 5.345, 2.301], [2.421, 3.058, 1.001], [4.591, 10.871, 8.522], [2.877, 1.688, 3.217], [2.601, 4.562, 6.181], [5.795, 7.134, 2.775], [0.055, 9.988, 4.739], [0.295, 8.773, 6.782], [4.967, 8.342, 5.341], [4.127, 5.002, 1.407], [6.769, 6.681, 6.443], [9.296, 0.081, 3.165], [0.254, 5.491, 5.468], [6.964, 6.429, 0.754], [1.964, 5.493, 10.665], [4.947, 2.144, 9.598], [9.38, 10.296, 6.45], [7.804, 1.919, 10.233], [3.485, 4.069, 8.454], [4.113, 6.657, 9.772], [10.172, 5.08, 7.992], [4.863, 1.003, 4.928], [3.942, 9.007, 10.067], [2.794, 10.3, 4.511], [9.047, 7.014, 5.873], [2.682, 1.534, 8.548], [9.822, 2.212, 5.939], [0.958, 3.267, 7.39], [5.892, 4.214, 3.686], [0.511, 7.826, 1.222], [8.548, 4.376, 9.641], [5.397, 8.382, 7.953], [6.027, 4.834, 9.387], [5.13, 7.933, 0.688], [7.535, 8.844, 6.181], [8.75, 4.477, 5.075], [5.946, 0.026, 0.318], [2.473, 1.778, 5.768], [7.698, 1.337, 1.994], [9.502, 8.674, 3.311], [0.995, 8.223, 9.582], [1.658, 10.455, 9.276], [9.698, 2.294, 8.537], [6.732, 3.751, 0.927], [7.158, 0.225, 6.501], [5.511, 3.681, 6.024], [3.237, 0.397, 0.926], [10.094, 6.034, 10.216], [4.526, 1.997, 7.342], [4.239, 6.203, 6.799], [4.885, 2.306, 1.693], [0.595, 0.765, 7.61], [1.686, 6.29, 8.007], [0.271, 9.962, 0.175], [7.118, 2.8, 7.851], [3.278, 6.22, 4.625], [2.812, 8.122, 2.989], [9.271, 2.438, 3.378], [9.675, 6.319, 3.465], [0.5, 9.883, 2.49], [2.929, 8.871, 7.564]], "Si": [[2.559, 4.689, 1.156], [10.7, 2.137, 7.294], [5.323, 7.424, 6.627], [4.178, 9.348, 8.42], [8.262, 2.806, 8.981], [8.842, 2.898, 4.853], [9.669, 5.785, 5.005], [3.214, 0.947, 4.638], [3.301, 1.841, 1.678]], "Ti": [[6.61, 1.76, 0.652], [4.593, 10.053, 0.893], [5.997, 1.583, 6.179], [4.59, 8.29, 3.587], [5.35, 3.566, 8.403]]}}, "run_times": ["melt and quench on the learned potential PET-MAD-S 1.6 (with VASP's single points, to correct its pressure), 6 runs (102 atoms): 3,204 to 7,230 s each on 4 vCPUs (AMD EPYC, Intel Xeon).", "r²SCAN+rVV10 relaxation in VASP, 6 runs (102 atoms): 280 to 1,115 s each on 16 vCPUs (AMD EPYC, Intel Xeon).", "r²SCAN response to a field in VASP, 4 runs (102 atoms): 930 to 2,003 s each on 16 vCPUs (AMD EPYC, Intel Xeon).", "r²SCAN response to a field in VASP (again, by damped steps, as the Born charges had missed their sum rule), 3 runs (102 atoms): 2,031 to 2,158 s each on 16 vCPUs (AMD EPYC).", "r²SCAN+rVV10 force constants in VASP, 4 runs (102 atoms): 537 to 1,519 s each on 16 vCPUs (AMD EPYC, Intel Xeon).", "r²SCAN+rVV10 elastic constants in VASP, 6 runs (102 atoms): 809 to 1,498 s each on 16 vCPUs (AMD EPYC, Intel Xeon).", "HSE06 levels in VASP, 4 runs (102 atoms): 184 to 248 s each on 16 vCPUs (AMD EPYC, Intel Xeon).", "r²SCAN optical spectrum in VASP, 4 runs (102 atoms): 526 to 724 s each on 16 vCPUs (AMD EPYC, Intel Xeon)."]}